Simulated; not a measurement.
{"formula": "LuCrO4", "space_group": "I4_122", "property": "effective masses", "method": {"name": "r²SCAN+U without spin–orbit coupling or phonons, as the bare bands' conductivity masses, averaged over each edge's carriers at 300 K", "program": "The DFT code and BoltzTraP2 26.3.1"}, "notes": ["A carrier's mass is the harmonic mean over directions.", "The distance to the next band is the least at one k-point, among the states within 0.1 eV of the edge.", "A density-of-states mass is that of one band with both spins which would hold as many carriers.", "r²SCAN puts lutetium's filled 4f level too high, so it may form the valence top here or mix into it, where a real crystal's doesn't.", "The moments are held in their order, which a real crystal may have lost at 300 K. Another order, even of nearly the same energy, can halve or double a heavy mass.", "These masses can depend strongly on the U, and with the same U two codes differed by a quarter in one of our tests. Real carriers in such a crystal may hop as small polarons, which are left out.", "Coordinates of k are in the reciprocal axes of the conventional cell.", "The remaining notes are on the crystal's structure and ground state.", "r²SCAN+U can choose the wrong magnetic order, or give one to a crystal that really has none.", "With a U, an order of the d orbitals can distort a crystal far more than it really does."], "caution": "Some of these results are doubtful; see the notes after them.", "values": {"electron_mass_mₑ": 3.9, "electron_masses_by_direction_mₑ": {"in the ab plane": 5.2, "along c": 2.6}, "electron_density_of_states_mass_mₑ": 6.0, "effective_density_of_conduction_states_at_300_K_per_cm3": 3.6e+20, "conduction_bottom_at": "near k = (0.25, 0.25, 0)", "distance_to_the_next_conduction_band_of_its_spin_eV": 0.28, "distance_to_the_conduction_bottom_of_the_other_spin_eV": 0.66, "hole_mass_mₑ": 5.4, "hole_masses_by_direction_mₑ": {"in the ab plane": 15, "along c": 2.4}, "hole_density_of_states_mass_mₑ": 9.4, "effective_density_of_valence_states_at_300_K_per_cm3": 7.2e+20, "valence_top_at": "near k = (0.5, 0.5, 0.43)", "distance_to_the_next_valence_band_of_its_spin_eV": 0.0, "distance_to_the_valence_top_of_the_other_spin_eV": 2.06}, "structure": {"cell": {"a": 7.002, "c": 6.172}, "sites": [["Lu", "4a", 0, 0, 0], ["Cr", "4b", 0, 0, 0.5], ["O", "16g", 0.0044, 0.6856, 0.9259]], "relaxed_in": "r²SCAN+U (U = 1 eV on Cr)", "starting_structure": "a measured one from the Crystallography Open Database"}, "ground_state": {"method": "r²SCAN+U", "program": "dft", "energy_above_hull_meV_per_atom": 0, "magnetic_order": "ferromagnetic"}, "notes_on_the_results": {"notes": ["HSE06 puts the conduction bottom at Γ, so the electrons' masses may differ from these.", "The gap of these bands, 0.38 eV, is well under HSE06's, 1.89, but HSE06 can overstate the gaps of such compounds, so either may be the nearer.", "The real crystal may be a metal, without these band edges.", "The remaining notes are on the crystal's structure and ground state.", "The crystal's structure is within 0.1 Å of space group I4_1/amd.", "The crystal's relaxation began in space group I4_1/amd with 12 atoms in the primitive cell, and didn't keep that symmetry.", "Learned potentials relaxed some other structures of this formula and put them higher, and DFT didn't calculate them, so one may still be lower.", "In our tests on oxides of tetravalent or pentavalent Cr, so narrow a gap in r²SCAN with a U was typically a quarter of HSE06's. So it may be several times too narrow, though the only one that we could set against measurement was too wide."], "on_the_method": {"known_error": "We have no test on magnets or on bands as narrow as its electrons' and holes', whose masses depend strongly on the functional and the U, and whose real carriers often hop as small polarons."}}, "run_times": {"this_property": ["r²SCAN+U single point with band energies, 5 runs (12 atoms, 256 k-points, spin-polarised): from 13 s (bands at 40 k-points) to 43 s (bands at 320 k-points) on 16 vCPUs, summing to 2.4 min.", "r²SCAN+U single point with band energies (12 atoms, 256 k-points, bands at 2 k-points, spin-polarised): 20 s on 4 vCPUs (AMD EPYC).", "BoltzTraP2, band interpolation and Boltzmann transport (12 atoms, 4 bands, 367 irreducible k-points): 9 s on 4 vCPUs (Intel Xeon).", "Together these used 40 vCPU-minutes."]}}